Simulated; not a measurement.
{"formula": "NaSr2IrO6", "space_group": "P2_1/c", "property": "effective masses", "method": {"name": "r²SCAN without spin–orbit coupling or phonons, as the bare bands' conductivity masses, averaged over each edge's carriers at 300 K", "program": "The DFT code and BoltzTraP2 26.3.1"}, "notes": ["A carrier's mass is the harmonic mean over directions.", "The distance to the next band is the least at one k-point, among the states within 0.1 eV of the edge.", "Spin–orbit coupling on its heavy atoms can change the masses markedly.", "The moments are held in their order, which a real crystal may have lost at 300 K. Another order, even of nearly the same energy, can halve or double a heavy mass.", "The remaining notes are on the crystal's structure and ground state.", "The magnetic orders were compared without spin–orbit coupling, which is strong on Ir, and can change which is lowest.", "r²SCAN can choose the wrong magnetic order, or give one to a crystal that really has none."], "caution": "Some of these results are doubtful; see the notes after them.", "values": {"electron_mass_mₑ": 8.4, "electron_masses_by_direction_mₑ": {"along b": 6.3, "at 12° from the normal to the ab plane": 7.3, "at 12° from a": 16}, "electron_density_of_states_mass_mₑ": 12, "effective_density_of_conduction_states_at_300_K_per_cm3": 1e+21, "distance_to_the_next_conduction_band_of_its_spin_eV": 0.0, "hole_mass_mₑ": 8.1, "hole_masses_by_direction_mₑ": {"along b": 6.2, "at 6° from the normal to the bc plane": 8.4, "at 6° from c": 11}, "hole_density_of_states_mass_mₑ": 14, "effective_density_of_valence_states_at_300_K_per_cm3": 1.2e+21, "distance_to_the_next_valence_band_of_its_spin_eV": 0.0}, "structure": {"cell": {"a": 5.693, "b": 5.858, "c": 9.844, "beta": 125.16}, "sites": [["Na", "2a", 0, 0, 0], ["Sr", "4e", 0.2361, 0.0534, 0.7479], ["Ir", "2d", 0.5, 0, 0.5], ["O", "4e", 0.1883, 0.184, 0.4596], ["O", "4e", 0.2792, 0.7331, 0.4564], ["O", "4e", 0.3508, 0.0223, 0.2725]], "relaxed_in": "r²SCAN", "starting_structure": "a calculated one from the Alexandria database"}, "ground_state": {"method": "r²SCAN", "program": "dft", "energy_above_hull_meV_per_atom": 0, "magnetic_order": "antiferromagnetic"}, "notes_on_the_results": {"notes": ["Two bands of one spin meet at the valence top, to within 5 meV.", "The gap of these bands, 0.14 eV, is well under HSE06's, 1.21, but HSE06 can overstate the gaps of such compounds, so either may be the nearer.", "The real crystal may be a metal, without these band edges.", "The magnetic cell is twice as large as the crystal's primitive cell. That folds the bands, so the next band can be the same one, brought from another wavevector.", "The remaining notes are on the crystal's structure and ground state.", "The ground state's band edges weren't searched for again with spin–orbit coupling, so its gap with that may be too wide.", "Without a U, the gap in r²SCAN of a compound with moments on an open d shell can be several times too narrow."], "on_the_method": {"known_error": "We have no test on magnets or on bands as narrow as its electrons' and holes', whose masses depend strongly on the functional, and whose real carriers often hop as small polarons."}}, "run_times": {"this_property": ["r²SCAN single point with band energies, 6 runs (40 atoms, 192 k-points, spin-polarised): from 55 s (bands at 2 k-points) to 3.9 min (bands at 320 k-points) on 16 vCPUs (AMD EPYC), summing to 15 min.", "BoltzTraP2, band interpolation and Boltzmann transport (40 atoms, 16 bands, 528 irreducible k-points): 9 s on 4 vCPUs (AMD EPYC).", "Together these used 4.1 vCPU-hours."]}}